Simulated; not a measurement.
{"formula": "Er", "space_group": "P6_3/mmc", "property": "relaxed structure and ground state", "method": {"name": "rev-vdW-DF2", "program": "VASP 6.6.1", "in_general": "The crystal is relaxed with density functional theory in VASP, a plane-wave PAW code, using rev-vdW-DF2, a nonlocal van der Waals functional, with spin. DFT starts from a learned potential's guess (PET-MAD or PET-OMat) where that lies near the starting structure, and from the starting structure too where the guess goes far. A few collinear magnetic orders are tried wherever a moment survives, and the relaxation keeps the starting symmetry unless such an order lowers it. All this is at 0 K, for perfectly ordered crystals, without zero-point energy, spin–orbit coupling or a Hubbard U. VASP gives the energies, forces and stresses, and our own optimiser moves the atoms and the cell, with the stress corrected for the finite cutoff.", "caveats": ["Holding 4f in the core can leave false steps in formation energy against La and Lu, which keep it in the valence. We haven't measured them in rev-vdW-DF2. A frozen 4f shell overstates the lanthanides' contraction. In our r²SCAN tests against measured cells, insulators' volumes were typically 2% too large with Pr or Nd and 1 to 2% too small with Dy to Tm, against 0.5% too large with Y, La or Lu.", "Our PAW files hold the 4f electrons of Er in the core, as those of a trivalent ion, so its 4f moments and levels are left out unless a method treats that shell by name."]}, "notes": ["Er is calculated as trivalent, with its 4f electrons held in the core, so their moment and levels are left out.", "Holding 4f in the core can leave false steps in formation energy against La and Lu, which keep it in the valence. We haven't measured them in rev-vdW-DF2. A frozen 4f shell overstates the lanthanides' contraction. In our r²SCAN tests against measured cells, insulators' volumes were typically 2% too large with Pr or Nd and 1 to 2% too small with Dy to Tm, against 0.5% too large with Y, La or Lu."], "structure": {"cell": {"a": 3.535, "c": 5.484}, "sites": [["Er", "2c", "1/3", "2/3", 0.25]], "relaxed_in": "rev-vdW-DF2", "starting_structure": "a measured one from the Crystallography Open Database", "before_relaxation": {"space_group": "P6_3/mmc", "cell": {"a": 3.559, "c": 5.587}, "sites": [["Er", "2c", "1/3", "2/3", 0.25]]}}, "values": {"volume_Å3_per_atom": 29.68, "density_g_per_cm3": 9.36, "formation_energy_eV_per_atom": 0.0, "band_gap_eV": 0.0, "magnetic_order_without_4f_moments": "none"}, "measured": ["Measured at an unlisted temperature: a = 3.559 Å and c = 5.587 Å (Spedding et al., Acta Crystallographica, 1956; COD 9010995). The relaxed volume is 3.2% smaller."], "notes_on_the_results": {"notes": ["Relaxed Er: space group P6_3/mmc, 2 atoms in the primitive cell, 29.68 Å³ per atom, 9.36 g/cm³", "Neighbours: Er has 12 Er (6 at 3.42 and 6 at 3.54 Å) [anticuboctahedron].", "Formation energy: 0.000 eV per atom, from hcp Er (space group P6_3/mmc).", "Magnetism: no moments. No lower state came from starting with parallel or opposed spins. Er's 4f moment is left out, since its 4f electrons are held in the core.", "Band gap (rev-vdW-DF2): none, so it is a metal. The density of states at the Fermi level, averaged over about 0.1 eV, is 1.68 per eV per atom."]}, "run_times": {"this_calculation": ["VASP, rev-vdW-DF2 single point, 7 runs (light settings): from 10 s (2 atoms, 100 k-points, spin-polarised) to 71 s (4 atoms, 504 k-points, spin-polarised) on 16 vCPUs, summing to 3.4 min.", "The learned potential PET-OMat, finite-difference Hessian to precondition DFT's relaxation, 2 runs (2 atoms): 7 to 8 s each on 4 vCPUs (Intel Xeon).", "VASP, rev-vdW-DF2 relaxation, 2 runs (2 atoms, 3 steps): 27 s (847 k-points) and 56 s (2,250 k-points) on 16 vCPUs (AMD EPYC).", "VASP, rev-vdW-DF2 single point with band energies (2 atoms, 847 k-points, bands at 174 k-points): 22 s on 16 vCPUs (AMD EPYC).", "Together these used 84 vCPU-minutes."]}}